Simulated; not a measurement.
{"formula": "Sr3Ta6Si4O26", "space_group": "P-62m", "property": "point defect", "of": {"defect": "Li on Sr's site"}, "method": {"name": "DD-RSH-CAM supercell at one k-point, with the atoms held where r²SCAN left them after a search in PBEsol, and corrected for its size", "program": "VASP 6.6.1, with our DFT code for the band gap and the permittivities, and pydefect 0.10.1 for the correction", "known_error": "Four deep acceptors' levels were 0.4 to 1.2 eV deeper than measured."}, "notes": ["Charges from +1 to −1 were calculated, in a supercell of 117 atoms whose images lie 11.7 Å apart. There, at one mean-value k-point, away from Γ, VASP relaxed eight defect structures with PBEsol, and then, with r²SCAN, the best at each charge that the defect held. A relaxation stops, often at its first step in the second functional, once it is predicted to gain under 4 meV more in the first or 8 meV in the second, and that gain is counted. One that runs out of steps may have up to 50 meV left. The size correction (after Kumagai and Oba) uses a static permittivity of 30 to 71 by axis.", "Only the nearest neighbours are listed, so longer bonds may be left out.", "The remaining notes are on the crystal's structure and ground state.", "In a wide-gap oxide of Ti, V, Nb, Ta, Mo or W, the gap in r²SCAN is typically 0 to 15% below the measured edge of absorption, by our tests."], "caution": "Some of these results are doubtful; see the notes after them.", "values": {"host_band_gap_eV": 6.36, "stable_charges": null, "transition_levels": [{"charges": "0/-1", "above_valence_band_eV": null, "below_conduction_band_eV": null}]}, "structure": {"cell": {"a": 8.932, "c": 7.633}, "sites": [["Sr", "3f", 0.3993, 0, 0], ["Ta", "6i", 0.7616, 0, 0.255], ["Si", "4h", "1/3", "2/3", 0.2891], ["O", "2d", "1/3", "2/3", 0.5], ["O", "3f", 0.7848, 0, 0], ["O", "3g", 0.713, 0, 0.5], ["O", "6i", 0.187, 0, 0.2713], ["O", "12l", 0.1774, 0.6868, 0.2061]], "relaxed_in": "r²SCAN", "starting_structure": "a measured one from the Crystallography Open Database"}, "ground_state": {"method": "r²SCAN", "program": "our DFT code", "energy_above_hull_meV_per_atom": 5, "magnetic_order": "none"}, "notes_on_the_results": {"notes": ["VASP then ran DD-RSH-CAM on two of the defect's structures and on the perfect cell, with the atoms held. Those are the states that were stable in r²SCAN or might become so, and the hybrid hasn't tested any other charge. The valence-band top is the perfect cell's highest level, moved by r²SCAN's step from its k-point to the true top, and the gap of 6.4 eV is DD-RSH-CAM's by our DFT code. These values leave out spin–orbit coupling, which narrows the ground state's gap by 0.04 eV. DD-RSH-CAM's share of exact exchange falls from 100% at short range to 26% at long range, which is the inverse of the crystal's electronic permittivity, and is half way between at 0.4 Å. Where a band edge is made of d levels whose shell isn't full, DD-RSH-CAM's gap can be far too wide: by 1 to 3 eV in the monoxides from MnO to NiO (Liu et al., 2020, J. Phys.: Condens. Matter 32, 015502). In our tests it is 0.7 eV too wide in TiO₂, whose shell is empty, and in LiCoO₂, whose cobalt has no moment, it is 6.5 eV where HSE06 gives 4.2.", "The study in r²SCAN has these doubts. A hole traps itself beside it by 1.09 eV, and in the perfect crystal by 1.05 eV, so the defect hardly binds it, and the energy and levels at a charge of 0 aren't counted. The hybrid ran only on its structures, so a level beside a charge of 0 isn't settled here either.", "As the Fermi level rises through the gap, the defect's charge seems to go from 0 to −1. (0/−1) isn't settled, and came out 2.27 eV above the valence-band top and 4.09 eV below the conduction-band bottom. No positive state was found to be stable in the gap (but no starting structure put a second hole into the first one's distortion).", "Counting from the valence-band top, the study from r²SCAN's energies, in HSE06's gap of 4.7 eV, has (0/−1) at 1.10 eV. That puts (0/−1) 3.61 eV below HSE06's conduction-band bottom. That study's energy at a charge of 0 isn't plain r²SCAN's, whose self-interaction tends to spread a carrier. The trapped hole's energy is taken from its orbital, as calculated in the same structure without that carrier. Not all of that study's levels are settled.", "At a charge of −1, it has 5 O at 2.12 to 2.15 Å, where Sr had 12 O at 2.74 to 3.09 Å (of which 8 O are now 3.49 to 4.34 Å away), and lies 1.3 Å off the site. At a charge of 0, with one unpaired electron and 81% of the atoms' spin on one O, it has 5 O at 2.14 to 2.16 Å, where Sr had 12 O at 2.74 to 3.09 Å (of which 8 O are now 3.49 to 4.43 Å away), and lies 1.2 Å off the site.", "At a charge of 0, DD-RSH-CAM leaves a force of 1.1 eV/Å, net of any in the perfect cell, on an atom, so that state might gain up to some tenths of an eV by relaxing. With self-interaction taken out, the study in r²SCAN traps a hole 1.10 eV from the valence-band top, at a charge of 0. Methods can differ by half an eV or more on such a carrier, even on one structure."]}, "run_times": {"this_property": ["Our DFT code, r²SCAN DFPT permittivity and Born charges with their ground state (39 atoms, 3×3×3 k-mesh, further k-points of its own for the field's response): 52 s on 16 vCPUs (AMD EPYC).", "Our DFT code, RPA@r²SCAN dielectric matrix at one q-point with its ground state (39 atoms, 1 k-point, 2,200 empty bands, 100 eV screening cutoff): 75 s on 16 vCPUs (AMD EPYC).", "Our DFT code, DD-RSH-CAM single point (39 atoms, 3×3×3 k-mesh): 2.9 min on 16 vCPUs (AMD EPYC).", "Our DFT code, HSE06 single point (39 atoms, 3×3×3 k-mesh): 2.5 min on 16 vCPUs (AMD EPYC).", "Our DFT code, r²SCAN single point with band energies (39 atoms, 4×4×4 k-mesh, bands at 4 k-points): 16 s on 16 vCPUs (AMD EPYC).", "Our DFT code, r²SCAN DFPT Γ-point phonons, permittivity and Born charges with their ground state (39 atoms, 3×3×3 k-mesh, further k-points of its own for the field's response): 2.7 min on 16 vCPUs (AMD EPYC).", "pydefect, finite-size charge corrections, 17 runs: 2 to 4 s each on 4 vCPUs (AMD EPYC), summing to 52 s.", "Its runs, timed or not, include those on the perfect crystal, and the semilocal search for the defect's structures."]}}